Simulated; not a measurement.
{"formula": "LiSi", "space_group": "I4_1/a", "property": "electric field gradients and quadrupole couplings", "method": {"name": "r²SCAN", "program": "dft", "known_error": "These runs use's own PAW data, which differ from the ground state's."}, "notes": ["The gradients are for atoms at rest. Vzz is the tensor's principal value of largest size. A coupling is the size of eQVzz/h, for the isotope's tabulated quadrupole moment Q (Stone, IAEA, INDC(NDS)-0833, 2021)."], "caution": "Some of these results are doubtful; see the notes after them.", "values": {"sites": {"Li": {"Vzz_1e21_V_per_m2": 0.04, "asymmetry": 0.95, "Vzz_axis": "at 37° to its shortest bond (to Si)", "isotope": "7Li", "quadrupole_coupling_size_MHz": 0.041, "highest_NQR_line_MHz": 0.023}, "Si": {"Vzz_1e21_V_per_m2": -3.98, "asymmetry": 0.12}}}, "structure": {"origin_choice": 2, "cell": {"a": 9.312, "c": 5.741}, "sites": [["Li", "16f", 0.0806, 0.1147, 0.446], ["Si", "16f", 0.1109, 0.0466, 0.9052]], "relaxed_in": "r²SCAN", "starting_structure": "a measured one from the Crystallography Open Database"}, "ground_state": {"method": "r²SCAN", "program": "dft", "energy_above_hull_meV_per_atom": 0, "magnetic_order": "none"}, "notes_on_the_results": {"notes": ["At Si, a coarser mesh of k-points may change the gradient by up to a quarter, or by 0.04 × 10²¹ V/m² where it is small.", "Where the asymmetry is near 1, Vzz's sign and axis say little.", "The remaining notes are on the crystal's structure and ground state.", "The ground state's bands, in r²SCAN, touch or overlap only slightly, and that functional can close a real gap."]}, "run_times": {"this_property": ["r²SCAN single point with electric field gradients (16 atoms, 768 k-points): 28 s on 4 vCPUs (Intel Xeon).", "r²SCAN single point with electric field gradients on a coarser k-mesh as a check (16 atoms, 360 k-points): 14 s on 4 vCPUs (Intel Xeon).", "Together these used 2.8 vCPU-minutes."]}}